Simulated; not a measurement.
{"formula": "NH4Cl", "space_group": "P-43m", "property": "relaxed structure and ground state", "method": {"name": "r²SCAN+rVV10", "program": "dft", "in_general": "The crystal is relaxed with density functional theory in a plane-wave PAW code, using r²SCAN+rVV10, with spin. That is r²SCAN, a meta-GGA functional, with the nonlocal rVV10 term for dispersion forces. DFT starts from a learned potential's guess (PET-MAD or PET-OMat) where that lies near the starting structure, and from the starting structure too where the guess goes far. A few collinear magnetic orders are tried wherever a moment survives, and the relaxation keeps the starting symmetry unless such an order lowers it. All this is at 0 K, for perfectly ordered crystals, without zero-point energy, spin–orbit coupling or a Hubbard U.", "caveats": ["At room temperature it is cubic, with its NH₄ ions in two orientations at random. This is the cubic form that it takes when cold, in which they all have the same."]}, "values": {"volume_Å3_per_atom": 9.13, "density_g_per_cm3": 1.62, "formation_energy_eV_per_atom": -0.706, "cohesive_energy_eV_per_atom": 3.28, "band_gap_eV": 5.78, "least_direct_gap_eV": 5.78, "magnetic_order": "none"}, "structure": {"cell": {"a": 3.798}, "sites": [["N", "1a", 0, 0, 0], ["H", "4e", 0.157, 0.157, 0.157], ["Cl", "1b", 0.5, 0.5, 0.5]], "relaxed_in": "r²SCAN+rVV10", "starting_structure": "a calculated one from the Materials Project", "before_relaxation": {"space_group": "P-43m", "cell": {"a": 3.809}, "sites": [["N", "1a", 0, 0, 0], ["H", "4e", 0.1567, 0.1567, 0.1567], ["Cl", "1b", 0.5, 0.5, 0.5]]}}, "notes_on_the_results": {"notes": ["Relaxed NH₄Cl: space group P-43m, 6 atoms in the primitive cell, 9.13 Å³ per atom, 1.62 g/cm³", "Neighbours: N has 4 H at 1.03 Å. H has 1 N at 1.03 Å, and faces 1 Cl at 2.26 Å (N–H···Cl 180°). Cl has 4 H at 2.26 Å.", "The strongest bonds, judged by their lengths, form separate NH₄ groups and single Cl atoms, and the shortest contact between those is H–Cl at 2.26 Å. Between atoms other than H it is N–Cl at 3.29 Å.", "Formation energy: −0.706 eV per atom, from N₂ molecules, H₂ molecules and Cl₂ molecules.", "Magnetism: no moments survive from a start with parallel spins.", "Band gap (r²SCAN+rVV10): 5.78 eV, direct, at Γ."]}, "run_times": {"this_calculation": ["r²SCAN+rVV10 single point (6 atoms, 256 k-points, spin-polarised): 6 s on 4 vCPUs (Intel Xeon).", "r²SCAN+rVV10 relaxation, 2 runs (6 atoms): 4 s (686 k-points, 2 steps) and 8 s (256 k-points, 7 steps) on 4 vCPUs.", "r²SCAN+rVV10 single point with band energies, 2 runs (6 atoms, 256 k-points): 2 s (bands at 3 k-points) and 3 s (bands at 72 k-points) on 4 vCPUs (AMD EPYC).", "Together these used 92 vCPU-seconds."]}}